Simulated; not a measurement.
{"formula": "UPtGa5", "space_group": "P4/mmm", "property": "electric field gradients and quadrupole couplings", "method": {"name": "r²SCAN", "program": "dft", "known_error": "These runs use the DFT code's usual PAW data, as the ground state did."}, "notes": ["The gradients are for atoms at rest. Vzz is the tensor's principal value of largest size. A coupling is the size of eQVzz/h, for the isotope's tabulated quadrupole moment Q (Stone, IAEA, INDC(NDS)-0833, 2021). A site's number counts its element's sites in the structure's order.", "Spin–orbit coupling is left out, which can move the gradients at and beside U and Pt. In our tests it moved some heavy elements' by next to nothing, and Bi's in Bi₂Se₃ by over half.", "We haven't compared a gradient at Pt with measurement, so the known error doesn't cover it.", "The gradients are those of the magnetic state, whose order, uneven filling of the orbitals or slight distortion can give a site a gradient or an asymmetry that the structure's symmetry forbids. Where it makes a site's atoms differ, the largest is given. An NQR line leaves out the hyperfine field of that order, which would split it.", "The remaining notes are on the crystal's structure and ground state.", "A partly filled 5f shell has several states in r²SCAN, and a calculation can end in one that is up to 0.1 eV per atom above the lowest, with another gap and another ranking of the magnetic orders. In our tests, r²SCAN's volumes for metals with moments on uranium ran from 4% too small to 7% too large.", "DFT can miss strong correlation in the 5f bands of uranium, so the real states at the Fermi level may be quite different.", "r²SCAN can give a metal moments that are too large, or that the real one lacks, and can choose the wrong order."], "caution": "Some of these results are doubtful; see the notes after them.", "values": {"sites": {"U": {"Vzz_1e21_V_per_m2": null}, "Pt": {"Vzz_1e21_V_per_m2": -7.28, "asymmetry": 0.0, "Vzz_axis": "along c"}, "Ga1": {"Vzz_1e21_V_per_m2": 6.69, "asymmetry": 0.0, "isotope": "69Ga", "quadrupole_coupling_size_MHz": 27.7, "highest_NQR_line_MHz": 13.8}, "Ga2": {"Vzz_1e21_V_per_m2": 13.3, "asymmetry": 0.21, "isotope": "69Ga", "quadrupole_coupling_size_MHz": 55.1, "highest_NQR_line_MHz": 27.7}}}, "structure": {"cell": {"a": 4.327, "c": 6.873}, "sites": [["U", "1a", 0, 0, 0], ["Pt", "1b", 0, 0, 0.5], ["Ga", "1c", 0.5, 0.5, 0], ["Ga", "4i", 0, 0.5, 0.297]], "relaxed_in": "r²SCAN", "starting_structure": "a calculated one from the Materials Project"}, "ground_state": {"method": "r²SCAN", "program": "dft", "energy_above_hull_meV_per_atom": 0, "magnetic_order": "antiferromagnetic"}, "notes_on_the_results": {"notes": ["In 10²¹ V/m², Vzz comes out as −2.35 (asymmetry 0.00) at U. That isn't given as a value, since the f shell may be partly filled, and this calculation can't be relied on for which of its orbitals are filled.", "By Löwdin's projections in the DFT code, Pt's d orbitals hold 8.89 electrons, and dxy + dx²−y² − (dxz + dyz)/2 − dz² is −0.02, with z along the axis of Vzz. These counts move charge from anions to cations, so they compare only between sites with like neighbours, and to about 0.03 electron. A positive imbalance makes Vzz more positive, but uneven p orbitals, which aren't counted, often outweigh it.", "The gradient at Pt is what is left of large parts that cancel.", "At Ga1 and Ga2, a coarser mesh of k-points may change the gradient by up to a quarter, or by 0.04 × 10²¹ V/m² where it is small.", "The remaining notes are on the crystal's structure and ground state.", "The ground state's moments on uranium are the spins alone, without the orbital moments that spin–orbit coupling brings. The real moments on uranium, and their order, may be quite different, and in many such metals they vanish."]}, "run_times": {"this_property": ["r²SCAN single point with electric field gradients (14 atoms, 864 k-points, spin-polarised): 53 s on 16 vCPUs (Intel Xeon).", "r²SCAN single point with electric field gradients on a coarser k-mesh as a check (14 atoms, 392 k-points, spin-polarised): 1.9 min on 4 vCPUs (Intel Xeon).", "r²SCAN single point (14 atoms, 392 k-points, spin-polarised): 50 s on 16 vCPUs (AMD EPYC).", "Together these used 35 vCPU-minutes."]}}